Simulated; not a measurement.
{"material": "amorphous SiO₂/largely crystalline HfO₂ with an oxide layer of Tm, at 10.9×10¹⁴ cations/cm²", "family": "thinner and thicker dipole layers between amorphous silica and largely crystalline hafnia", "design": {"dopant": "Tm", "codopant": null, "share": 50, "cations": 12}, "added_cations_1e14_per_cm2": {"Tm": 10.88}, "method": "Learned potentials made this structure. NEP89 quenched the two films, and PET-MAD relaxed them, and then, with every mass set to 25 u, melted the middle of the stack at 5000 K, held it at 3200 K for 4.5 ps, cooled it to 1400 K in 9 ps and then to 100 K, and relaxed it. r²SCAN in our DFT code at 500 eV (PAW, Γ point, dipole correction) then relaxed it for up to 12 steps, towards 0.12 eV/Å. Atoms tagged 0 stayed where the potentials put them, and those tagged 2 moved as one body. The undoped stacks' and crystalline oxides' values were calculated beforehand in our DFT code, with the same PAW files. A threshold shift is the vacuum step of a blank, which is the same stack with a layer of HfO₂, less this stack's. The learned potential is poor for open 4f shells, so it melted Lu in place of Tm, and only the DFT relaxation tells the two apart. There Tm is trivalent, with its 4f electrons held in the core, so their levels are left out of the gap. The blank's layer has as many cations as this one. What HSE06 adds to the blank is taken from a blank with eight. No cell was tested for whether bonds still join the silica to the hafnia.", "check_against_measurements": "At this dose the method failed its check. With La, Al and Y, mean shifts from the blank were 0.37 V off, where predicting no shift gives 0.29, though the three came out in the measured order. From the stack with no layer, which wasn't the check's zero, they were 0.20 V off. The measured values were interpolated or scaled from other doses, and the other elements and quantities are unchecked at this one. No measured shift was compared for Tm.", "limits": "There is no silicon channel, gate metal or fixed charge, and the layer was put at the interface by hand. The potentials have no explicit long-range electrostatics. PET-MAD's energies favour large dipoles more than r²SCAN's do, so it probably exaggerates differences between layers. The slab's free faces can set its gap. The melt's height is fixed by an assumed volume for each oxide, which the added thickness mostly repeats.", "note": "This is one small glass. Its step scatters from glass to glass by 0.6 to 1.2 V, depending on the layer, so only the mean of many is a prediction. A state's shares are as our DFT code divides it among the atoms, and another division would give other shares.", "caution": "Some of these results are doubtful; see the notes after them.", "zero_of_the_shifts": "The blank only adds HfO₂ to HfO₂, which should shift nothing, yet its vacuum step lies 0.41 ± 0.05 V from that of the stack with no layer, for an unknown cause. So the zero of these shifts is unsure by about that much, and those from the blank were mostly more negative than the measured ones. This layer's mean shift is negative from the blank and positive from the stack with no layer, so the calculation doesn't show which way it moves a threshold.", "threshold_shift_of_all_cells_V": {"mean": -0.392, "standard_error": 0.08, "cells": 128, "mean_from_the_stack_with_no_layer": 0.018}, "r2SCAN": {"vacuum_step_hafnia_less_silica_eV": -1.638, "slab_gap_eV": 3.458, "highest_filled_state_shares": {"Si": 0.0, "O": 0.95, "Hf": 0.01, "Tm": 0.03}, "lowest_empty_state_shares": {"Si": 0.0, "O": 0.4, "Hf": 0.6, "Tm": 0.0}, "threshold_shift_V": 0.054, "largest_force_left_eV_per_angstrom": 0.11, "dopants": {"Tm": {"effective_coordination_number": 5.12, "oxygen_bond_angstrom": 2.205, "share_of_its_oxygens_on_Si": 0.36, "share_of_its_oxygens_on_Hf": 0.53}}, "Si_O_Si_bridges": 42, "oxygens_on_one_Si": 12, "O_O_bonds": 0}, "structure_from_the_learned_potentials": {"cell_angstrom": [10.5, 10.5, 30.0], "elements": "Si Si O O O O O Si O O Si O O O Si O O O Si O O Si Si O O O O Si O O O O Si O Si O Si O Si O O O O O Si O Si Si Si O O Si Si O O O O O O Si O O O O O Si O Si Si O Si O O O O Hf O Hf Hf Hf O O O O O O Hf Hf Hf O O O Hf Hf Hf O O O O O Hf O O O O Hf Hf O O Hf O Hf O O O Hf Hf O O O Hf Hf O O Hf O Hf Hf O Hf O Hf O O O O O O O O O O O O O O Tm O O O Tm O Tm Tm Tm Tm O O Tm Tm O O O O O O Tm O Tm Tm Tm O O O", "tags": "000111010100000011001001000110110001111011011111100000000101101100010110222122122112112112122112112122221111222212121212121111222122111111112222111111111111111111111111111111", "positions_angstrom": [[7.484, 8.54, 6.028], [7.099, 0.85, 6.016], [1.597, 6.34, 5.685], [5.34, 0.361, 12.007], [4.285, 5.333, 11.533], [8.201, 8.707, 11.102], [4.735, 9.194, 8.694], [9.473, 1.635, 12.321], [6.748, 2.186, 5.15], [9.898, 0.209, 11.632], [2.865, 2.581, 6.152], [6.34, 3.605, 7.26], [8.898, 7.745, 6.074], [1.711, 3.65, 5.716], [1.023, 4.974, 6.327], [5.766, 0.5, 6.916], [1.808, 6.136, 10.077], [8.03, 6.834, 13.272], [5.43, 6.338, 5.791], [4.28, 2.982, 5.512], [2.901, 0.742, 14.725], [6.027, 9.98, 8.166], [9.657, 0.68, 7.846], [7.605, 1.571, 15.879], [5.428, 6.012, 7.406], [2.886, 7.628, 7.642], [1.308, 4.886, 7.929], [2.623, 5.793, 11.486], [0.264, 8.451, 10.889], [9.919, 5.189, 6.135], [6.325, 0.487, 9.482], [10.493, 1.831, 13.6], [6.574, 5.019, 8.043], [10.076, 2.051, 8.641], [5.82, 3.424, 5.719], [1.602, 2.77, 9.996], [3.59, 2.181, 15.045], [1.725, 4.856, 12.386], [1.793, 8.608, 11.395], [6.456, 7.503, 5.361], [3.854, 1.357, 9.988], [10.11, 4.659, 9.651], [7.07, 8.876, 7.576], [2.143, 9.726, 12.494], [5.08, 4.27, 10.498], [6.305, 4.94, 9.645], [7.571, 8.261, 12.563], [5.366, 1.223, 10.644], [9.53, 9.504, 10.615], [3.097, 2.569, 7.752], [2.08, 8.963, 5.556], [1.762, 10.338, 6.386], [2.645, 7.499, 6.037], [8.332, 1.097, 7.036], [2.472, 10.2, 7.83], [7.482, 9.965, 5.216], [10.321, 6.966, 8.086], [2.674, 8.854, 10.072], [4.007, 6.961, 5.348], [0.611, 5.796, 9.034], [0.206, 5.468, 15.246], [2.395, 1.121, 5.632], [9.466, 10.057, 9.062], [3.835, 3.988, 9.543], [0.201, 0.15, 6.716], [9.241, 6.435, 6.964], [7.943, 5.784, 7.656], [0.018, 3.072, 9.831], [3.154, 8.936, 8.564], [9.846, 2.798, 11.256], [3.05, 2.599, 9.329], [5.884, 4.93, 5.063], [5.472, 4.28, 22.92], [5.474, 7.781, 22.914], [7.999, 0.787, 23.114], [3.539, 7.926, 20.943], [7.996, 7.785, 23.111], [4.215, 0.78, 24.497], [3.19, 0.768, 20.871], [9.465, 4.283, 24.509], [2.745, 7.777, 23.104], [1.91, 2.557, 21.338], [5.285, 9.794, 14.657], [0.224, 0.793, 22.916], [0.436, 8.341, 14.566], [8.868, 6.034, 21.341], [4.216, 4.278, 24.503], [8.937, 8.437, 18.39], [6.203, 10.058, 19.147], [5.505, 2.532, 24.877], [3.824, 2.117, 16.689], [0.221, 4.281, 22.926], [9.465, 7.784, 24.498], [4.82, 8.523, 16.114], [8.926, 0.257, 20.899], [3.066, 2.526, 24.932], [2.807, 8.792, 16.17], [8.451, 0.048, 18.912], [0.257, 9.535, 24.86], [5.154, 2.309, 14.56], [1.633, 9.531, 23.393], [0.223, 7.779, 22.916], [2.749, 0.784, 23.107], [3.066, 9.528, 24.918], [4.866, 6.877, 17.385], [6.689, 5.977, 17.302], [10.47, 6.99, 20.793], [10.468, 2.986, 17.618], [8.315, 6.038, 24.931], [9.468, 0.784, 24.501], [5.476, 0.791, 22.918], [1.629, 2.531, 23.406], [4.396, 2.529, 20.846], [5.505, 9.532, 24.865], [2.215, 1.048, 19.171], [6.881, 6.033, 23.403], [3.345, 4.206, 21.092], [7.997, 4.284, 23.123], [2.622, 4.115, 19.257], [3.067, 6.033, 24.929], [3.516, 5.852, 18.415], [6.884, 9.535, 23.401], [4.535, 9.74, 20.404], [5.311, 4.498, 18.141], [0.937, 2.792, 19.341], [7.406, 2.652, 21.314], [4.214, 7.778, 24.493], [1.629, 6.028, 23.405], [8.318, 9.534, 24.929], [8.876, 4.083, 20.801], [0.256, 6.035, 24.877], [6.881, 2.534, 23.408], [2.912, 7.623, 19.205], [9.819, 2.07, 20.352], [4.325, 5.892, 20.573], [4.863, 9.865, 17.627], [1.807, 6.202, 21.352], [6.991, 8.192, 18.668], [6.216, 1.525, 18.541], [7.795, 4.461, 19.196], [8.317, 2.533, 24.937], [5.505, 6.032, 24.869], [0.257, 2.53, 24.88], [2.746, 4.28, 23.12], [0.077, 4.608, 19.815], [6.518, 4.786, 15.737], [5.988, 6.244, 14.051], [5.668, 2.837, 11.025], [2.172, 9.49, 21.346], [5.97, 7.946, 12.446], [8.946, 7.765, 15.107], [0.718, 0.512, 16.363], [5.933, 2.769, 16.558], [6.73, 0.795, 14.026], [9.287, 1.044, 17.029], [10.457, 5.287, 17.462], [7.955, 1.739, 12.676], [8.675, 6.581, 17.113], [6.106, 3.183, 19.704], [4.302, 9.192, 12.941], [4.106, 7.222, 14.479], [2.665, 3.426, 14.663], [9.076, 9.315, 16.665], [6.632, 7.423, 15.676], [2.038, 5.899, 17.116], [7.122, 9.965, 21.13], [0.829, 3.889, 13.955], [10.445, 7.121, 18.823], [2.721, 0.27, 17.098], [0.975, 10.417, 14.304], [1.969, 7.025, 15.226], [2.58, 7.327, 12.116], [8.009, 9.36, 13.697], [9.753, 8.962, 20.515]]}, "structure_after_r2SCAN": {"cell_angstrom": [10.5, 10.5, 30.0], "elements": "Si Si O O O O O Si O O Si O O O Si O O O Si O O Si Si O O O O Si O O O O Si O Si O Si O Si O O O O O Si O Si Si Si O O Si Si O O O O O O Si O O O O O Si O Si Si O Si O O O O Hf O Hf Hf Hf O O O O O O Hf Hf Hf O O O Hf Hf Hf O O O O O Hf O O O O Hf Hf O O Hf O Hf O O O Hf Hf O O O Hf Hf O O Hf O Hf Hf O Hf O Hf O O O O O O O O O O O O O O Tm O O O Tm O Tm Tm Tm Tm O O Tm Tm O O O O O O Tm O Tm Tm Tm O O O", "tags": "000111010100000011001001000110110001111011011111100000000101101100010110222122122112112112122112112122221111222212121212121111222122111111112222111111111111111111111111111111", "positions_angstrom": [[7.484, 8.54, 6.028], [7.099, 0.85, 6.016], [1.597, 6.34, 5.685], [5.279, 0.331, 11.905], [4.29, 5.355, 11.523], [8.089, 8.625, 10.836], [4.735, 9.194, 8.694], [9.339, 1.52, 12.212], [6.748, 2.186, 5.15], [9.803, 0.139, 11.485], [2.865, 2.581, 6.152], [6.34, 3.605, 7.26], [8.898, 7.745, 6.074], [1.711, 3.65, 5.716], [1.023, 4.974, 6.327], [5.766, 0.5, 6.916], [1.823, 6.135, 10.049], [7.897, 6.756, 12.935], [5.43, 6.338, 5.791], [4.28, 2.982, 5.512], [2.824, 0.582, 14.472], [6.027, 9.98, 8.166], [9.657, 0.68, 7.846], [7.453, 1.554, 15.589], [5.428, 6.012, 7.406], [2.886, 7.628, 7.642], [1.308, 4.886, 7.929], [2.624, 5.814, 11.459], [0.178, 8.366, 10.75], [9.919, 5.189, 6.135], [6.347, 0.507, 9.449], [10.184, 1.626, 13.614], [6.574, 5.019, 8.043], [10.076, 2.051, 8.641], [5.82, 3.424, 5.719], [1.613, 2.764, 9.999], [3.428, 2.056, 14.766], [1.73, 4.927, 12.396], [1.677, 8.582, 11.304], [6.456, 7.503, 5.361], [3.861, 1.362, 9.936], [10.123, 4.642, 9.681], [7.07, 8.876, 7.576], [1.984, 9.752, 12.334], [5.069, 4.281, 10.473], [6.3, 4.952, 9.64], [7.412, 8.195, 12.28], [5.37, 1.237, 10.587], [9.447, 9.423, 10.481], [3.097, 2.569, 7.752], [2.08, 8.963, 5.556], [1.762, 10.338, 6.386], [2.645, 7.499, 6.037], [8.332, 1.097, 7.036], [2.472, 10.2, 7.83], [7.482, 9.965, 5.216], [10.321, 6.966, 8.086], [2.662, 8.81, 10.057], [4.007, 6.961, 5.348], [0.603, 5.789, 9.034], [0.024, 5.413, 14.923], [2.395, 1.121, 5.632], [9.443, 10.003, 8.958], [3.809, 4.019, 9.537], [0.201, 0.15, 6.716], [9.241, 6.435, 6.964], [7.943, 5.784, 7.656], [0.032, 3.054, 9.851], [3.154, 8.936, 8.564], [9.961, 2.772, 11.346], [3.053, 2.611, 9.32], [5.884, 4.93, 5.063], [5.336, 4.331, 22.549], [5.338, 7.832, 22.542], [7.864, 0.838, 22.743], [3.395, 7.964, 20.546], [7.861, 7.836, 22.74], [4.08, 0.831, 24.126], [3.076, 0.81, 20.535], [9.329, 4.334, 24.138], [2.61, 7.828, 22.733], [1.729, 2.6, 20.97], [5.237, 9.702, 14.448], [0.089, 0.844, 22.545], [0.311, 8.208, 14.204], [8.744, 6.071, 20.944], [4.081, 4.329, 24.132], [8.843, 8.462, 18.004], [6.079, 10.036, 18.805], [5.369, 2.583, 24.506], [3.668, 2.024, 16.404], [0.085, 4.332, 22.555], [9.33, 7.835, 24.127], [4.731, 8.37, 15.811], [8.78, 0.315, 20.51], [2.93, 2.577, 24.561], [2.705, 8.682, 15.734], [8.329, 0.066, 18.53], [0.121, 9.586, 24.489], [4.978, 2.252, 14.26], [1.498, 9.582, 23.022], [0.087, 7.83, 22.544], [2.614, 0.834, 22.736], [2.931, 9.579, 24.547], [4.88, 6.859, 17.214], [6.639, 5.879, 17.014], [10.33, 7.083, 20.436], [10.344, 2.991, 17.216], [8.18, 6.09, 24.56], [9.333, 0.835, 24.13], [5.34, 0.842, 22.547], [1.494, 2.582, 23.035], [4.218, 2.591, 20.536], [5.369, 9.582, 24.494], [2.126, 1.064, 18.841], [6.746, 6.084, 23.032], [3.12, 4.265, 20.706], [7.861, 4.335, 22.752], [2.455, 4.133, 18.862], [2.931, 6.084, 24.558], [3.414, 5.838, 18.035], [6.748, 9.586, 23.03], [4.394, 9.766, 20.06], [5.136, 4.42, 17.767], [0.819, 2.763, 18.927], [7.313, 2.691, 20.941], [4.078, 7.829, 24.122], [1.493, 6.079, 23.034], [8.182, 9.585, 24.558], [8.752, 4.138, 20.373], [0.12, 6.086, 24.506], [6.745, 2.585, 23.037], [2.792, 7.638, 18.81], [9.689, 2.084, 19.934], [4.172, 5.9, 20.207], [4.746, 9.745, 17.32], [1.658, 6.241, 20.982], [6.936, 8.209, 18.38], [6.042, 1.507, 18.248], [7.616, 4.535, 18.799], [8.182, 2.584, 24.566], [5.369, 6.083, 24.498], [0.121, 2.581, 24.509], [2.61, 4.33, 22.749], [-0.054, 4.588, 19.398], [6.46, 4.691, 15.444], [5.903, 6.095, 13.731], [5.648, 2.846, 10.979], [2.031, 9.521, 20.984], [5.814, 7.924, 12.174], [8.834, 7.641, 14.781], [0.656, 0.386, 16.227], [5.767, 2.723, 16.248], [6.629, 0.701, 13.78], [9.183, 1.035, 16.673], [10.395, 5.305, 17.122], [7.792, 1.681, 12.33], [8.599, 6.574, 16.808], [5.926, 3.192, 19.387], [4.16, 9.186, 12.762], [4.074, 7.057, 14.236], [2.386, 3.207, 14.387], [8.945, 9.303, 16.256], [6.548, 7.297, 15.367], [1.98, 5.882, 16.702], [6.99, 9.996, 20.781], [0.567, 3.768, 13.682], [10.372, 7.17, 18.479], [2.677, 0.125, 16.837], [0.85, 10.274, 14.18], [1.881, 6.888, 14.744], [2.498, 7.35, 12.093], [7.88, 9.284, 13.403], [9.618, 9.021, 20.166]]}, "notes_on_the_results": {"known_limit": "Where our DFT code holds a lanthanide's 4f shell in the core, it uses pslibrary's PAW files with an added f projector. That projector was set by agreement with VASP, so a repeat in VASP isn't wholly independent. "}, "run_times": ["melt and quench of 2 cells with the learned potential PET-MAD, 64 runs (174 atoms): 3,238 to 5,021 s each on 4 vCPUs (AMD EPYC).", "r²SCAN relaxation in our DFT code, 128 runs (174 atoms): 156 to 1,093 s each on 16 vCPUs (AMD EPYC, Intel Xeon).", "HSE06 single point in our DFT code, 4 runs (174 atoms): 609 to 1,750 s each on 16 vCPUs (AMD EPYC, Intel Xeon)."]}